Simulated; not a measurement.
{"formula": "Y6SbTe3S2", "space_group": "C2/m", "property": "optical response and colour of a metal", "method": {"name": "r²SCAN+rVV10", "program": "dft", "known_error": "In our tests on 21 metals, its reflectance near 633 nm missed the measured one by 4 percentage points in the median, but by 19 to 28 in copper, TiN and AuAl₂, and in an earlier test by 38 in VN."}, "notes": ["The spectrum is that of independent particles, without local fields or spin–orbit coupling. The free electrons' damping isn't calculated, but taken as 0.1 eV. The transitions between bands are smeared by 0.1 eV, and their lifetimes, which would smooth peaks and dips, are left out.", "A reflectance is a flat surface's at normal incidence, and the colour is that of its mirror reflection in daylight. They and ε are means over polarisations. The film is free-standing and has that mean ε, and the sunlight is AM1.5G. The sphere is far smaller than the wavelength, and a value for a range is a mean over photon energy. The dip is the lowest clear local minimum from 390 to 750 nm, and its place is only rough.", "The lowest plasmon is taken as the first energy at which ε₁ rises through zero with an ε₂ under 2, or under 5 if that zero is sharp. The strongest peak of energy loss can lie far higher. Over 8 eV ε₁ often grazes zero, so the plasmon can be many eV wide, and another zero could have counted. Its energy hasn't been tested against measurement."], "structure": {"cell": {"a": 7.221, "b": 12.477, "c": 7.407, "beta": 109.02}, "sites": [["Y", "4i", 0.284, 0, 0.7888], ["Y", "8j", 0.2503, 0.3235, 0.7838], ["Sb", "2a", 0, 0, 0], ["Te", "2d", 0, 0.5, 0.5], ["Te", "4h", 0, 0.1602, 0.5], ["S", "4g", 0, 0.3319, 0]], "relaxed_in": "r²SCAN+rVV10", "starting_structure": "a calculated one from the Alexandria database"}, "values": {"unscreened_plasma_energy_of_free_electrons_eV": 3.06, "least_unscreened_plasma_energy_over_polarisations_eV": 2.02, "polarisation_of_plasmon_and_onset": "in the direction in which the crystal conducts best", "lowest_plasmon_eV": 16.32, "interband_onset_eV": null, "reflectance_percent": {"450 nm": 24, "550 nm": 27, "633 nm": 34, "650 nm": 37}, "permittivity_at_633_nm": {"ε1": -0.21, "ε2": 7.1}, "dip_in_reflectance": {"wavelength_nm": 460, "reflectance_percent": 24}, "interband_ε2": {"0.5 eV": 32, "0.75 eV": 20, "1 eV": 13, "1.25 eV": 9.7, "1.5 eV": 16, "2 eV": 6.7, "3 eV": 5.5, "5 eV": 8.0}, "plasmonic_quality_−ε1/ε2_at_633_nm": 0.03, "colour_CIELAB": {"L*": 60, "a*": 6, "b*": 5, "C*": 8}, "sunlight_absorbed_by_an_opaque_piece_percent": 54, "daylight_through_a_10_nm_film_percent": 56, "width_of_hyperbolic_range_eV": 0.42, "absorption_of_a_small_sphere_in_water_um2_per_um3": {"400 to 700 nm": 21, "700 to 1350 nm": 11}, "mean_interband_ε2_from_800_to_2500_nm": 16}, "ground_state": {"method": "r²SCAN+rVV10", "program": "dft", "energy_above_hull_meV_per_atom": 53, "magnetic_order": "none"}, "notes_on_the_results": {"notes": ["The free electrons' plasma energy is 3.06 eV (3.5 at 4° from a, 3.4 along b and 2.0 nearly perpendicular to the ab plane). The plasmon is given for light polarised in the direction in which the crystal conducts best. That polarisation's ε₁ first rises through zero at 1.95 eV, but with an ε₂ of 3.9 that is too damped to count as a plasmon. With such a loss a zero counts only if its width is under a fifth of its energy, and this one's width is 0.64 eV. The lowest zero that is sharp, or has little loss, is the plasmon at 16.32 eV.", "Up to 8 eV, the mean ε₂ of the transitions between bands has local peaks of 16 at 1.5 eV and 8.2 at 4.9 eV. For light polarised in the direction in which the crystal conducts best, the ε₂ of the transitions between bands is already over 1 at 0.3 eV, the lowest energy that is looked at, so no onset is given. A clear window, in which it stays under 1 just above the plasmon, is looked for only where the plasmon lies under 5 eV.", "At 633 nm, by axis, ε is −1.2 + 11i at 14° from c, 0.13 + 4.3i along b and 0.45 + 6.0i at 33° from a. Depending on the polarisation, the reflectance runs from 27 to 48%, a contrast of 21 points.", "Between 0.5 and 5 eV, a small sphere of it in water absorbs with its most prominent peak at 1.80 eV, where its cross-section for each volume is 30 μm² per μm³ and ε is −2.2 + 4.3i for the polarisation that absorbs most. By 5 eV that cross-section has risen further, to 42. The sphere's plasmon needs ε₁ near −3.5 and a small ε₂.", "From 0.92 eV to 1.34 eV the crystal is hyperbolic: ε₁ is negative for one polarisation and positive for another, and in both larger in size than ε₂. The loss matters least at 1.12 eV, where ε is −16 + 10i along b and 21 + 6.1i perpendicular to the ab plane. Its lower end is set by the negative ε₁, and just beyond it ε is −24 + 24i along b. Its upper end is set by the negative ε₁, and just beyond it ε is −7.1 + 7.3i along b."]}, "run_times": {"this_property": ["r²SCAN+rVV10 single point with independent-particle optics (12 atoms, 192 k-points, 189 bands, k·p interpolation between the k-points): 73 s on 16 vCPUs (AMD EPYC)."]}}